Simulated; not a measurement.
{"formula": "CsKGa2Cl8", "space_group": "R-3", "property": "band gap", "method": {"name": "HSE06, without phonons or spin–orbit coupling, but for the values that name the coupling", "program": "dft"}, "structure": {"cell": {"a": 6.654, "c": 28.151}, "sites": [["Cs", "3a", 0, 0, 0], ["K", "3b", 0, 0, 0.5], ["Ga", "6c", 0, 0, 0.2556], ["Cl", "6c", 0, 0, 0.3331], ["Cl", "18f", 0.0007, 0.387, 0.4369]], "relaxed_in": "r²SCAN+rVV10", "starting_structure": "a calculated one from the Alexandria database"}, "values": {"band_gap_eV": 6.23, "gap_type": "direct", "valence_top_at": "Γ", "conduction_bottom_at": "Γ", "least_direct_gap_eV": 6.23, "band_gap_with_spin_orbit_eV": 6.19}, "ground_state": {"method": "r²SCAN+rVV10", "program": "dft", "energy_above_hull_meV_per_atom": 5, "band_gap_eV": 5.32, "magnetic_order": "none"}, "notes_on_the_results": {"notes": ["The gap with spin–orbit coupling is HSE06's, less the 0.04 eV that the coupling takes from the gap in r²SCAN on this structure."], "on_the_method": {"known_error": "In our tests on 19 halides to which it gave over 6 eV, HSE06 was 2 eV narrower than the measured gap on average."}}, "run_times": {"this_property": ["HSE06 single point with band energies (12 atoms, 16 k-points, bands at 3 k-points): 10 s on 16 vCPUs (Intel Xeon).", "r²SCAN single point, 2 runs (12 atoms): 4 s (32 k-points) and 22 s (108 k-points) on 4 vCPUs.", "r²SCAN single point with band energies (12 atoms, 32 k-points, bands at 50 k-points): 5 s on 16 vCPUs (Intel Xeon).", "r²SCAN single point with band energies (12 atoms, 32 k-points, bands at 3 k-points): 5 s on 4 vCPUs (AMD EPYC).", "r²SCAN+SOC single point with band energies (12 atoms, 32 k-points, with a search for the band edges over many further k-points): 5 s on 16 vCPUs (AMD EPYC).", "Together these used 7.4 vCPU-minutes.", "Of these, the runs added for a study of the band edges with spin–orbit coupling (methods run: r²SCAN, r²SCAN+SOC) used 4.7 vCPU-minutes.", "A calculation may also rest on runs that weren't added for it."]}}